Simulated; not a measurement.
{"formula": "InGaAlSb3", "space_group": "Imm2", "property": "band gap under pressure", "method": {"name": "r²SCAN+rVV10, from cells of slightly less and more volume with the shape and atoms relaxed, at 0 K", "program": "dft", "known_error": "In our tests of r²SCAN on nine mostly stiff crystals without moments, the gap's dE/d ln V was on average 1.0 eV from the measured one and its dE/dP 7 meV per GPa, though a soft crystal's error per GPa can be many times that."}, "notes": ["The slopes leave out spin–orbit coupling, which can change them.", "The remaining notes are on the crystal's structure and ground state.", "Without spin–orbit coupling, a narrow gap in r²SCAN+rVV10 of a compound of Sb, Te, Hg or Tl can be too wide as well as too narrow.", "With spin–orbit coupling a gap in r²SCAN+rVV10 is usually too narrow, so it needn't be nearer the real one than the gap without."], "caution": "Some of these results are doubtful; see the notes after them.", "structure": {"cell": {"a": 4.417, "b": 4.424, "c": 18.834}, "sites": [["In", "2a", 0, 0, 0], ["Ga", "2a", 0, 0, 0.3305], ["Al", "2a", 0, 0, 0.6705], ["Sb", "2b", 0, 0.5, 0.2509], ["Sb", "2b", 0, 0.5, 0.5911], ["Sb", "2b", 0, 0.5, 0.9095]], "relaxed_in": "r²SCAN+rVV10", "starting_structure": "a calculated one from the Materials Project"}, "values": {"gap_slope_with_pressure_meV_per_GPa": null, "gap_slope_with_log_volume_eV": null, "least_direct_gap_slope_with_log_volume_eV": null, "hydrostatic_bulk_modulus_GPa": 52.8}, "ground_state": {"method": "r²SCAN+rVV10", "program": "dft", "energy_above_hull_meV_per_atom": 13, "band_gap_eV": 0.63, "band_gap_with_spin_orbit_eV": 0.43, "magnetic_order": "none"}, "notes_on_the_results": {"notes": ["With 2% less and more volume (steps of 0.02 in ln V), and the shape and atoms relaxed, the pressure changes by +1.11 and −1.01 GPa, which is a bulk modulus of 52.8 GPa. Each 1% of volume changes a by 0.34%, b by 0.34% and c by 0.32%.", "The r²SCAN+rVV10 gap changes by +95 meV when squeezed and by −107 meV when stretched. Those make no single slope. The squeezed side alone gives a dE/d ln V of −4.77 eV and the stretched side −5.34, and neither counts as a result.", "The least direct gap changes by +95 meV when squeezed and by −107 meV when stretched. Those make no single slope. The squeezed side alone gives a dE/d ln V of −4.77 eV and the stretched side −5.34, and neither counts as a result."]}, "run_times": {"this_property": ["r²SCAN+rVV10 relaxation in a fixed cell, 6 runs (6 atoms, 200 k-points): from 6 s (1 step) to 13 s (4 steps) on 16 vCPUs (AMD EPYC), summing to 63 s.", "r²SCAN+rVV10 single point with band energies, 3 runs (6 atoms, 147 k-points, bands at 41 k-points): 16 s each on 4 vCPUs (AMD EPYC), summing to 48 s.", "Together these used 20 vCPU-minutes."]}}